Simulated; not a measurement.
{"formula": "Co2NiCuN", "space_group": "P4/mmm", "property": "plasma frequency and Fermi velocity", "method": {"name": "r²SCAN", "program": "The DFT code and BoltzTraP2 26.3.1", "known_error": "In our tests on 28 metals, its plasma frequencies missed the measured ones by 13% in the median and were mostly too high, most of all in the magnets Fe and FeSn, at 1.7 and 2.6 times the measured."}, "notes": ["BoltzTraP2 interpolated the bands from 880 irreducible k-points. The sums over the Fermi surface are at 300 K, without spin–orbit coupling. The plasma frequency is Drude's, unscreened. All electrons are taken to have one mean free path λ, which isn't calculated. Correlations that make electrons heavier are left out.", "These are the figures of the magnetic order that is given, and can change much with that order.", "The remaining notes are on the crystal's structure and ground state.", "r²SCAN can give a metal moments that are too large, or that the real one lacks, and can choose the wrong order."], "values": {"plasma_frequency_eV": 3.17, "rms_fermi_velocity_1e5_m_per_s": 2.5, "resistivity_times_mean_free_path_1e-16_ohm_m2": 15.2, "lowest_plasma_frequency_eV": 2.98, "highest_plasma_frequency_eV": 3.52, "resistivity_times_mean_free_path_along_best_axis_1e-16_ohm_m2": 13.0, "resistivity_times_mean_free_path_along_worst_axis_1e-16_ohm_m2": 16.7, "spin_polarisation_of_current_percent": 30}, "structure": {"cell": {"a": 3.714, "c": 3.735}, "sites": [["Co", "2e", 0, 0.5, 0.5], ["Ni", "1a", 0, 0, 0], ["Cu", "1c", 0.5, 0.5, 0], ["N", "1b", 0, 0, 0.5]], "relaxed_in": "r²SCAN", "starting_structure": "a calculated one from the Alexandria database"}, "ground_state": {"method": "r²SCAN", "program": "dft", "energy_above_hull_meV_per_atom": 68, "magnetic_order": "ferromagnetic"}, "notes_on_the_results": {"notes": ["The plasma frequency is 2.98 eV in the ab plane and 3.52 along c, with a root mean square of 3.17.", "The resistivity times λ is 16.7 × 10⁻¹⁶ Ω m² in the ab plane and 13.0 along c, with a harmonic mean of 15.2.", "The mean plasma frequency is 2.56 eV for the majority spin and 1.87 eV for the minority spin, which add in squares. In these sums the two spins have 0.12 and 0.52 states per eV and atom, with root-mean-square velocities of 4.73 and 1.63 × 10⁵ m/s. With one relaxation time, the current's spin polarisation is 30%, in favour of the majority spin."]}, "run_times": {"this_property": ["r²SCAN single point with band energies (5 atoms, 2,048 k-points, bands at 144 k-points, spin-polarised): 28 s on 4 vCPUs (Intel Xeon).", "r²SCAN single point with band energies, 4 runs (5 atoms, 2,048 k-points, spin-polarised): from 13 s (bands at 880 k-points) to 27 s (bands at 320 k-points) on 16 vCPUs (Intel Xeon), summing to 83 s.", "BoltzTraP2, band interpolation and Boltzmann transport, 3 runs (5 atoms, 8 bands): from 12 s (144 irreducible k-points) to 14 s (880 irreducible k-points) on 4 vCPUs (AMD EPYC), summing to 38 s.", "Together these used 27 vCPU-minutes."]}}